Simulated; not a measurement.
{"formula": "Al2O3", "space_group": "C2/c", "property": "spin–orbit splittings at the band edges", "method": {"name": "r²SCAN with spin–orbit coupling", "program": "dft", "known_error": "In our tests on 11 semiconductors with no atom heavier than tellurium, r²SCAN's split-off energies were typically 5% under the measured ones (in Carrier and Wei, arXiv:cond-mat/0403409), while its gaps are usually too narrow, and its spin splittings have had only one test against measurement (Sakano et al., arXiv:1205.3005)."}, "notes": ["The bands, and so the gap, were made self-consistent with spin–orbit coupling, with no atom moved.", "The crystal has an inversion, which with time reversal keeps every level twofold, so no band's spins are split.", "The remaining notes are on the crystal's structure and ground state.", "The gap in r²SCAN is typically 20 to 30% too narrow, by our tests."], "values": {"r²SCAN_gap_without_the_coupling_eV": 5.26, "r²SCAN_gap_with_the_coupling_eV": 5.26, "valence_top_at": "Γ", "conduction_bottom_at": "Γ", "valence_spin_splitting_meV": 0, "valence_spin_splitting_coefficient_α_eV_Å": 0, "conduction_spin_splitting_meV": 0, "conduction_spin_splitting_coefficient_α_eV_Å": 0}, "measured": ["Measured on Al2O3 (phase not stated): band gap 8.7 eV (approximate value).", "Measured on Al2O3 (R-3c): band gap 8.8 eV.", "Measured on Al2O3 (α (corundum), R-3c): band gap 9.0 eV (approximate value)."], "structure": {"cell": {"a": 7.93, "b": 7.917, "c": 12.293, "beta": 107.69}, "sites": [["Al", "4a", 0, 0, 0], ["Al", "4e", 0, 0.1242, 0.25], ["Al", "8f", 0.0892, 0.2595, 0.6599], ["Al", "8f", 0.1652, 0.4864, 0.3421], ["Al", "8f", 0.1725, 0.3646, 0.0825], ["O", "8f", 0.0047, 0.238, 0.9951], ["O", "8f", 0.0791, 0.4983, 0.6695], ["O", "8f", 0.0909, 0.0128, 0.6637], ["O", "8f", 0.1505, 0.2659, 0.8251], ["O", "8f", 0.1733, 0.2571, 0.3239], ["O", "8f", 0.2405, 0.0085, 0.0042]], "relaxed_in": "r²SCAN", "starting_structure": "a calculated one from the Alexandria database"}, "ground_state": {"method": "r²SCAN", "program": "dft", "energy_above_hull_meV_per_atom": 44, "magnetic_order": "none"}, "notes_on_the_results": {"notes": ["Without the coupling, neither edge is a threefold level that lies clear of the other bands, so no split-off energy is given.", "The remaining notes are on the crystal's structure and ground state.", "The crystal lies 44 meV per atom above another structure of this formula, a measured one (COD 2300448) in space group R-3c."]}, "run_times": {"this_property": ["r²SCAN+SOC single point with band energies (40 atoms, 24 k-points, with a search for the band edges over many further k-points): 27 s on 16 vCPUs (AMD EPYC)."]}}